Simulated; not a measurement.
{"formula": "Ba6Te3SeBr2", "space_group": "C2/m", "property": "plasma frequency and Fermi velocity", "method": {"name": "r²SCAN+rVV10", "program": "Our DFT code and BoltzTraP2 26.3.1", "known_error": "In our tests on 28 metals, its plasma frequencies missed the measured ones by 13% in the median and were mostly too high, most of all in the magnets Fe and FeSn, at 1.7 and 2.6 times the measured."}, "notes": ["BoltzTraP2 interpolated the bands from 366 irreducible k-points. The sums over the Fermi surface are at 300 K, without spin–orbit coupling. The plasma frequency is Drude's, unscreened. All electrons are taken to have one mean free path λ, which isn't calculated. Correlations that make electrons heavier are left out."], "structure": {"cell": {"a": 8.378, "b": 14.498, "c": 8.213, "beta": 109.79}, "sites": [["Ba", "4i", 0.2599, 0, 0.747], ["Ba", "8j", 0.2427, 0.3386, 0.7439], ["Te", "2a", 0, 0, 0], ["Te", "4g", 0, 0.3294, 0], ["Se", "2d", 0, 0.5, 0.5], ["Br", "4h", 0, 0.1657, 0.5]], "relaxed_in": "r²SCAN+rVV10", "starting_structure": "a calculated one from the Alexandria database"}, "values": {"plasma_frequency_eV": 3.04, "rms_fermi_velocity_1e5_m_per_s": 6.34, "resistivity_times_mean_free_path_1e-16_ohm_m2": 34.4, "lowest_plasma_frequency_eV": 2.88, "highest_plasma_frequency_eV": 3.13, "resistivity_times_mean_free_path_along_best_axis_1e-16_ohm_m2": 32.6, "resistivity_times_mean_free_path_along_worst_axis_1e-16_ohm_m2": 37.6}, "ground_state": {"method": "r²SCAN+rVV10", "program": "our DFT code", "energy_above_hull_meV_per_atom": 10, "magnetic_order": "none"}, "repeats": [{"of": "a sum over the Fermi surface", "report": ["Fermi surface at 300 K, on the structure that our DFT code relaxed, by BoltzTraP2 on VASP's bands in r²SCAN+rVV10 without spin–orbit coupling.", "The plasma frequency is 3.13 eV along b, 3.11 at 9° from [10−1] and 2.88 at 10° from [101], with a root mean square of 3.04. The root-mean-square velocity is 6.34 × 10⁵ m/s. On its own k-mesh and at 300 K, this sum has 0.34 states per eV and atom at the Fermi level.", "With one mean free path for all electrons, the resistivity times that path is 32.6 × 10⁻¹⁶ Ω m² along b, 33.5 at 13° from [10−1] and 37.6 at 15° from [101], with a harmonic mean of 34.4.", "Each run chooses its own uniform k-mesh, which here has 1,331 points, so part of any difference from another run may be the mesh's."], "run_times": {"this_calculation": ["BoltzTraP2, band interpolation and Boltzmann transport, 3 runs (12 atoms): from 2 s (4 bands, 55 irreducible k-points) to 3 s (5 bands, 366 irreducible k-points) on 4 vCPUs (AMD EPYC), summing to 7 s."]}}], "notes_on_the_results": {"notes": ["The plasma frequency is 3.13 eV along b, 3.11 at 9° from [10−1] and 2.88 at 10° from [101], with a root mean square of 3.04. On their own k-mesh, these sums have 0.34 states per eV and atom at the Fermi level.", "The resistivity times λ is 32.6 × 10⁻¹⁶ Ω m² along b, 33.5 at 13° from [10−1] and 37.6 at 15° from [101], with a harmonic mean of 34.4."]}, "run_times": {"this_property": ["Our DFT code, r²SCAN+rVV10 single point with band energies, 5 runs (12 atoms, 96 k-points): from 18 s (bands at 55 k-points) to 53 s (bands at 320 k-points) on 16 vCPUs (Intel Xeon), summing to 3.1 min.", "BoltzTraP2, band interpolation and Boltzmann transport, 3 runs (12 atoms): from 2 s (4 bands, 55 irreducible k-points) to 3 s (5 bands, 366 irreducible k-points) on 4 vCPUs (AMD EPYC), summing to 7 s.", "Together these used 51 vCPU-minutes."]}}